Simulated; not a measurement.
{"formula": "Y5ScAg4", "space_group": "P4/mmm", "property": "plasma frequency and Fermi velocity", "method": {"name": "r²SCAN", "program": "The DFT code and BoltzTraP2 26.3.1", "known_error": "In our tests on 28 metals, its plasma frequencies missed the measured ones by 13% in the median and were mostly too high, most of all in the magnets Fe and FeSn, at 1.7 and 2.6 times the measured."}, "notes": ["BoltzTraP2 interpolated the bands from 840 irreducible k-points. The sums over the Fermi surface are at 300 K, without spin–orbit coupling. The plasma frequency is Drude's, unscreened. All electrons are taken to have one mean free path λ, which isn't calculated. Correlations that make electrons heavier are left out.", "These are the figures of the magnetic order that is given, and can change much with that order.", "The remaining notes are on the crystal's structure and ground state.", "r²SCAN can give a metal moments that are too large, or that the real one lacks, and can choose the wrong order."], "values": {"plasma_frequency_eV": 3.22, "rms_fermi_velocity_1e5_m_per_s": 3.66, "resistivity_times_mean_free_path_1e-16_ohm_m2": 19.6, "lowest_plasma_frequency_eV": 1.3, "highest_plasma_frequency_eV": 3.83, "resistivity_times_mean_free_path_along_best_axis_1e-16_ohm_m2": 14.0, "resistivity_times_mean_free_path_along_worst_axis_1e-16_ohm_m2": 95.6}, "structure": {"cell": {"a": 3.596, "c": 19.387}, "sites": [["Y", "1a", 0, 0, 0], ["Y", "2g", 0, 0, 0.1889], ["Y", "2g", 0, 0, 0.3781], ["Sc", "1d", 0.5, 0.5, 0.5], ["Ag", "2h", 0.5, 0.5, 0.0936], ["Ag", "2h", 0.5, 0.5, 0.2852]], "relaxed_in": "r²SCAN", "starting_structure": "a calculated one from the Alexandria database"}, "ground_state": {"method": "r²SCAN", "program": "dft", "energy_above_hull_meV_per_atom": 24, "magnetic_order": "antiferromagnetic"}, "notes_on_the_results": {"notes": ["The plasma frequency is 3.83 eV in the ab plane and 1.30 along c, with a root mean square of 3.22. On their own k-mesh, these sums have 0.74 states per eV and atom at the Fermi level.", "The resistivity times λ is 14.0 × 10⁻¹⁶ Ω m² in the ab plane and 95.6 along c, with a harmonic mean of 19.6."]}, "run_times": {"this_property": ["r²SCAN single point with band energies, 16 runs (20 atoms, 196 k-points, spin-polarised): from 62 s (bands at 30 k-points) to 2.8 min (bands at 160 k-points) on 16 vCPUs (AMD EPYC), summing to 31 min.", "BoltzTraP2, band interpolation and Boltzmann transport, 5 runs (20 atoms, 36 bands): from 7 s (30 irreducible k-points) to 12 s (840 irreducible k-points) on 4 vCPUs (AMD EPYC), summing to 45 s.", "Together these used 8.4 vCPU-hours."]}}